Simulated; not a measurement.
{"series": "on several surfaces: first AlH₃(NEtMe₂) binds at X–H and loses H as H₂; and in this step the grafted group loses H as H₂ to another X–H", "what_changes": "the surface", "about": "These values are gathered from the members' own records, and the series may have further members that aren't given here. A pair of members is compared in the methods that have both. The methods disagree on it if two put it in opposite orders, each by more than any stated margin, and it's otherwise too close to tell if one is within that margin. Signs are counted likewise. A percentage is null where the mean size is within the margin. Agreement between methods doesn't show that they're right.", "quantities": [{"quantity": "the barrier from the lowest earlier minimum on the surface to the saddle, in eV", "methods_and_checks": ["Plane-wave PAW DFT on slabs in VASP 6.6.1, with no zero-point terms. A learned potential proposed the structures, r²SCAN+rVV10 converged them, and any other method is a single point on those. This sort of step missed our check against measurements. Against 4 measured apparent activation energies, of silanes with silica's OH and of water with Al–CH₃, with zero-point terms added, r²SCAN+rVV10 was off by 0.27 eV on average (31% of their mean size), and too low in 2. On the same structures the error was 0.26 eV (30%) in HSE06-D3(BJ), 0.28 eV (33%) in rev-vdW-DF2, 0.48 eV (56%) in RPBE. Of 5 differences over 0.3 eV between those cases, r²SCAN+rVV10 had the right sign in 3, and was off by 0.45 eV (55%) on average. One reference was measured in supercritical CO₂, and one is our slope through two measured rates. No barrier of a metal precursor, or on a nitride, was checked. As a rough test of energies, one molecule's ligand exchanges in r²SCAN+rVV10 released this share of a whole cycle's measured heat, which includes the film's condensation: 72% for Al₂O₃. These checks, and any counts of repeated searches, are from calculations in our DFT code, another code. On our DFT code's structures for 81 cases, VASP's barriers and energies differed from that code's by a mean 0.016 eV in r²SCAN+rVV10 (1.4% of their mean size), by 0.009 eV or less in HSE06-D3(BJ) and RPBE (under 1%), and by 0.031 eV in rev-vdW-DF2 (3%). In the 38 quickest of 64 cases that were repeated whole, r²SCAN+rVV10's values differed by a median 0.013 eV (1%). But three of those searches ended with another path or site, and had values up to fourfold, or 1.5 eV, apart. RPBE has no dispersion term, so can put a state that dispersion binds, as it does a large adsorbed molecule, far too high. The methods' agreement is therefore also counted without it."], "members": [{"member": "amorphous SiO₂ with 4.1 OH per nm²", "note": "Its own record lists a doubt. Its first exchange was kept to paired silanols, and so may be at another site than that exchange's own record has. It lies at whichever site of one amorphous patch its own search chose, so a difference from another member can be that of their sites.", "r²SCAN+rVV10": 0.63, "HSE06-D3(BJ)": 0.84, "rev-vdW-DF2": 0.68, "RPBE": 0.54}, {"member": "hydroxylated α-Al₂O₃(0001), with 15.3 bridging OH per nm²", "note": "Its own record lists a doubt.", "r²SCAN+rVV10": 0.53, "HSE06-D3(BJ)": 0.63, "rev-vdW-DF2": 0.54, "RPBE": 0.69}], "agreement": {"margin": 0.03, "all methods but RPBE": {"on_each_member's_sign": {"agree": 2, "disagree": 0}, "on_each_pair's_order": {"agree": 1, "disagree": 0}}, "all methods": {"on_each_member's_sign": {"agree": 2, "disagree": 0}, "on_each_pair's_order": {"agree": 0, "disagree": 1}}, "HSE06-D3(BJ) against r²SCAN+rVV10": {"on_each_member's_sign": {"agree": 2, "disagree": 0}, "on_each_pair's_order": {"agree": 1, "disagree": 0}, "mean_difference": 0.155, "mean_absolute_difference_as_percent_of_the_mean_size": 26.7, "mean_absolute_difference_in_changes_between_members_as_percent_of_their_mean_size": 110.0}, "rev-vdW-DF2 against r²SCAN+rVV10": {"on_each_member's_sign": {"agree": 2, "disagree": 0}, "on_each_pair's_order": {"agree": 1, "disagree": 0}, "mean_difference": 0.03, "mean_absolute_difference_as_percent_of_the_mean_size": 5.2, "mean_absolute_difference_in_changes_between_members_as_percent_of_their_mean_size": 40.0}, "RPBE against r²SCAN+rVV10": {"on_each_member's_sign": {"agree": 2, "disagree": 0}, "on_each_pair's_order": {"agree": 0, "disagree": 1}, "mean_difference": 0.035, "mean_absolute_difference_as_percent_of_the_mean_size": 21.6, "mean_absolute_difference_in_changes_between_members_as_percent_of_their_mean_size": 250.0}}}, {"quantity": "the largest rise on the whole way from the reactants to the products, any desorption included, in eV", "methods_and_checks": ["Plane-wave PAW DFT on slabs in VASP 6.6.1, with no zero-point terms. A learned potential proposed the structures, r²SCAN+rVV10 converged them, and any other method is a single point on those. This sort of step missed our check against measurements. Against 4 measured apparent activation energies, of silanes with silica's OH and of water with Al–CH₃, with zero-point terms added, r²SCAN+rVV10 was off by 0.27 eV on average (31% of their mean size), and too low in 2. On the same structures the error was 0.26 eV (30%) in HSE06-D3(BJ), 0.28 eV (33%) in rev-vdW-DF2, 0.48 eV (56%) in RPBE. Of 5 differences over 0.3 eV between those cases, r²SCAN+rVV10 had the right sign in 3, and was off by 0.45 eV (55%) on average. One reference was measured in supercritical CO₂, and one is our slope through two measured rates. No barrier of a metal precursor, or on a nitride, was checked. As a rough test of energies, one molecule's ligand exchanges in r²SCAN+rVV10 released this share of a whole cycle's measured heat, which includes the film's condensation: 72% for Al₂O₃. These checks, and any counts of repeated searches, are from calculations in our DFT code, another code. On our DFT code's structures for 81 cases, VASP's barriers and energies differed from that code's by a mean 0.016 eV in r²SCAN+rVV10 (1.4% of their mean size), by 0.009 eV or less in HSE06-D3(BJ) and RPBE (under 1%), and by 0.031 eV in rev-vdW-DF2 (3%). In the 38 quickest of 64 cases that were repeated whole, r²SCAN+rVV10's values differed by a median 0.013 eV (1%). But three of those searches ended with another path or site, and had values up to fourfold, or 1.5 eV, apart. RPBE has no dispersion term, so can put a state that dispersion binds, as it does a large adsorbed molecule, far too high. The methods' agreement is therefore also counted without it."], "members": [{"member": "amorphous SiO₂ with 4.1 OH per nm²", "note": "Its own record lists a doubt. Its first exchange was kept to paired silanols, and so may be at another site than that exchange's own record has. It lies at whichever site of one amorphous patch its own search chose, so a difference from another member can be that of their sites.", "r²SCAN+rVV10": 0.63, "HSE06-D3(BJ)": 0.84, "rev-vdW-DF2": 0.68, "RPBE": 0.54}, {"member": "hydroxylated α-Al₂O₃(0001), with 15.3 bridging OH per nm²", "note": "Its own record lists a doubt.", "r²SCAN+rVV10": 0.53, "HSE06-D3(BJ)": 0.63, "rev-vdW-DF2": 0.54, "RPBE": 0.69}], "agreement": {"margin": 0.03, "all methods but RPBE": {"on_each_member's_sign": {"agree": 2, "disagree": 0}, "on_each_pair's_order": {"agree": 1, "disagree": 0}}, "all methods": {"on_each_member's_sign": {"agree": 2, "disagree": 0}, "on_each_pair's_order": {"agree": 0, "disagree": 1}}, "HSE06-D3(BJ) against r²SCAN+rVV10": {"on_each_member's_sign": {"agree": 2, "disagree": 0}, "on_each_pair's_order": {"agree": 1, "disagree": 0}, "mean_difference": 0.155, "mean_absolute_difference_as_percent_of_the_mean_size": 26.7, "mean_absolute_difference_in_changes_between_members_as_percent_of_their_mean_size": 110.0}, "rev-vdW-DF2 against r²SCAN+rVV10": {"on_each_member's_sign": {"agree": 2, "disagree": 0}, "on_each_pair's_order": {"agree": 1, "disagree": 0}, "mean_difference": 0.03, "mean_absolute_difference_as_percent_of_the_mean_size": 5.2, "mean_absolute_difference_in_changes_between_members_as_percent_of_their_mean_size": 40.0}, "RPBE against r²SCAN+rVV10": {"on_each_member's_sign": {"agree": 2, "disagree": 0}, "on_each_pair's_order": {"agree": 0, "disagree": 1}, "mean_difference": 0.035, "mean_absolute_difference_as_percent_of_the_mean_size": 21.6, "mean_absolute_difference_in_changes_between_members_as_percent_of_their_mean_size": 250.0}}}, {"quantity": "the reaction energy, in eV", "methods_and_checks": ["Plane-wave PAW DFT on slabs in VASP 6.6.1, with no zero-point terms. A learned potential proposed the structures, r²SCAN+rVV10 converged them, and any other method is a single point on those. This sort of step missed our check against measurements. Against 4 measured apparent activation energies, of silanes with silica's OH and of water with Al–CH₃, with zero-point terms added, r²SCAN+rVV10 was off by 0.27 eV on average (31% of their mean size), and too low in 2. On the same structures the error was 0.26 eV (30%) in HSE06-D3(BJ), 0.28 eV (33%) in rev-vdW-DF2, 0.48 eV (56%) in RPBE. Of 5 differences over 0.3 eV between those cases, r²SCAN+rVV10 had the right sign in 3, and was off by 0.45 eV (55%) on average. One reference was measured in supercritical CO₂, and one is our slope through two measured rates. No barrier of a metal precursor, or on a nitride, was checked. As a rough test of energies, one molecule's ligand exchanges in r²SCAN+rVV10 released this share of a whole cycle's measured heat, which includes the film's condensation: 72% for Al₂O₃. These checks, and any counts of repeated searches, are from calculations in our DFT code, another code. On our DFT code's structures for 81 cases, VASP's barriers and energies differed from that code's by a mean 0.016 eV in r²SCAN+rVV10 (1.4% of their mean size), by 0.009 eV or less in HSE06-D3(BJ) and RPBE (under 1%), and by 0.031 eV in rev-vdW-DF2 (3%). In the 38 quickest of 64 cases that were repeated whole, r²SCAN+rVV10's values differed by a median 0.013 eV (1%). But three of those searches ended with another path or site, and had values up to fourfold, or 1.5 eV, apart. RPBE has no dispersion term, so can put a state that dispersion binds, as it does a large adsorbed molecule, far too high. The methods' agreement is therefore also counted without it."], "members": [{"member": "amorphous SiO₂ with 4.1 OH per nm²", "note": "Its own record lists a doubt. Its first exchange was kept to paired silanols, and so may be at another site than that exchange's own record has. It lies at whichever site of one amorphous patch its own search chose, so a difference from another member can be that of their sites.", "r²SCAN+rVV10": -0.89, "HSE06-D3(BJ)": -0.68, "rev-vdW-DF2": -0.78, "RPBE": -1.02}, {"member": "hydroxylated α-Al₂O₃(0001), with 15.3 bridging OH per nm²", "note": "Its own record lists a doubt.", "r²SCAN+rVV10": -0.31, "HSE06-D3(BJ)": -0.22, "rev-vdW-DF2": -0.36, "RPBE": -0.54}], "agreement": {"margin": 0.03, "all methods but RPBE": {"on_each_member's_sign": {"agree": 2, "disagree": 0}, "on_each_pair's_order": {"agree": 1, "disagree": 0}}, "all methods": {"on_each_member's_sign": {"agree": 2, "disagree": 0}, "on_each_pair's_order": {"agree": 1, "disagree": 0}}, "HSE06-D3(BJ) against r²SCAN+rVV10": {"on_each_member's_sign": {"agree": 2, "disagree": 0}, "on_each_pair's_order": {"agree": 1, "disagree": 0}, "mean_difference": 0.15, "mean_absolute_difference_as_percent_of_the_mean_size": 25.0, "mean_absolute_difference_in_changes_between_members_as_percent_of_their_mean_size": 20.7}, "rev-vdW-DF2 against r²SCAN+rVV10": {"on_each_member's_sign": {"agree": 2, "disagree": 0}, "on_each_pair's_order": {"agree": 1, "disagree": 0}, "mean_difference": 0.03, "mean_absolute_difference_as_percent_of_the_mean_size": 13.3, "mean_absolute_difference_in_changes_between_members_as_percent_of_their_mean_size": 27.6}, "RPBE against r²SCAN+rVV10": {"on_each_member's_sign": {"agree": 2, "disagree": 0}, "on_each_pair's_order": {"agree": 1, "disagree": 0}, "mean_difference": -0.18, "mean_absolute_difference_as_percent_of_the_mean_size": 30.0, "mean_absolute_difference_in_changes_between_members_as_percent_of_their_mean_size": 17.2}}}]}